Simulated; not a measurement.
{"formula": "Tb2RuOsP2O2", "space_group": "P-4m2", "property": "band gap", "method": {"name": "HSE06, without phonons or spin–orbit coupling", "program": "our DFT code", "known_error": "In our tests HSE06 closed several narrow gaps, of up to 0.3 eV, and an optical one of 0.75 eV. A zero can also be false where the real crystal has a lower symmetry."}, "notes": ["The calculation keeps the crystal's symmetry, so it could miss a gap that needs orbitals or charges to order, or atoms to pair.", "The remaining notes are on the crystal's structure and ground state.", "Tb is calculated as trivalent, with its 4f electrons held in the core, so their moment and levels are left out. Its PAW file is pslibrary's, regenerated with an added f projector that was set by agreement with VASP.", "The ground state's values with spin–orbit coupling are our DFT code's without it, plus the changes that VASP finds in r²SCAN, since our DFT code can't add it with our PAW files that hold 4f electrons in the core."], "structure": {"cell": {"a": 3.973, "c": 7.965}, "sites": [["Tb", "2g", 0, 0.5, 0.3649], ["Ru", "1a", 0, 0, 0], ["Os", "1b", 0.5, 0.5, 0], ["P", "2g", 0, 0.5, 0.849], ["O", "1c", 0.5, 0.5, 0.5], ["O", "1d", 0, 0, 0.5]], "relaxed_in": "r²SCAN", "starting_structure": "a calculated one from the Open Quantum Materials Database"}, "values": {"band_gap_eV": 0.0}, "ground_state": {"method": "r²SCAN", "program": "our DFT code", "energy_above_hull_meV_per_atom": 0, "band_gap_eV": 0.0, "band_gap_with_spin_orbit_eV": 0.0, "magnetic_order_without_4f_moments": "none"}, "run_times": {"this_property": ["Our DFT code, HSE06 single point with band energies (8 atoms, 128 k-points, bands at 1 k-point): 38 s on 16 vCPUs (AMD EPYC).", "Our DFT code, HSE06 single point (8 atoms, 128 k-points): 44 s on 16 vCPUs (Intel Xeon).", "Together these used 22 vCPU-minutes."]}}